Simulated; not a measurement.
{"fragment": "W(C2H4)Br4", "formula": "WC2H4Br4", "face": "W(110)", "about": "Part of a network of reactions for the thermal atomic layer deposition of W on itself. The slab was cut from the crystal at rev-vdW-DF2's lattice (a = 3.172 Å), and is 6.7 Å thick, with its lowest 50% of atoms held. In rev-vdW-DF2's tests of this slab with Cl, CO and an adatom, a finer k-mesh than the energies' moved an energy of adsorption by up to 0.04 eV (2.1%), a wider cell (where the site was the same) by 0.010 eV (0.5%), and more held layers by 0.02 eV (0.8%), where the percentages are of those energies' mean size.", "method": "Plane-wave PAW DFT. rev-vdW-DF2 made the structures and vibrations, from starts that learned potentials proposed, and r²SCAN+rVV10, optB88-vdW and RPBE are single points on those structures. optB88-vdW is close kin to rev-vdW-DF2, so their agreement shows little, and RPBE has no dispersion, so it binds large fragments too weakly. A star marks what is adsorbed. Each fragment is alone in its cell on a clean face, where a film that grows is crowded and rough. Energies are electronic, with no zero-point energy unless they say so. The slab is W64, with its lowest 32 atoms held, in a cell of 1.14 nm² by 25 Å, with a dipole correction. Its k-mesh is 3×3 for structures and 3×3 for energies, which are extrapolated from a Gaussian smearing of 0.2 eV. Each energy had a search for lower electronic states. rev-vdW-DF2's also tested for a magnet, and the other methods have spin only where it found one. Free molecules and solids were relaxed in rev-vdW-DF2 too, in cells and meshes of their own, and each method has one cutoff for them and the slab. Atoms count as bonded within 1.22 times the sum of their covalent radii plus 0.1 Å, and hollows of different stacking aren't told apart. Wavenumbers are with the slab held still, so by the reduced mass the stretch of a bond to one of its atoms is too low, by up to about half where that atom is much the lighter.", "search": "The learned potential PET-MAD relaxed 112 starts, which were made by docking it at random sites. It then tried 96 changes to the lowest. Another learned potential relaxed 144 more starts. DFT relaxed 3 of the proposed structures.", "known_errors": ["Against 9 binding energies of H, O and small molecules on Ru, Rh and Ir, derived from measurements, the mean absolute error was 0.33 eV (29% of the mean size) in rev-vdW-DF2, 0.49 (43%) in r²SCAN+rVV10, 0.33 (29%) in optB88-vdW and 0.29 (25%) in RPBE. In rev-vdW-DF2, all of them were too strong. RPBE's error is mostly that of NH₃ and two alkanes, which it binds too weakly or not at all. In rev-vdW-DF2, 7 differences between them of over 0.2 eV (0.61 on average) were 25% off, and 100% had the right sign. So rev-vdW-DF2 missed our pass mark (0.2 eV and 25%, with differences under 50% off and 85% right in sign). Trends between faces are barely tested. No measured case had a halogen, a precursor or a large ligand, or was on Mo or a compound.", "In all 26 whole reactions that were checked against tabulated enthalpies (of metal halides, carbonyls and RuO₄), all four methods put the way from the gaseous precursor to the film too far uphill, by a mean 1.6 to 1.9 eV a molecule (47% to 57% of the mean size). Their spread doesn't show this error, and how it's shared among the steps is unknown.", "A random 75 early fragments were searched again, about three times as hard and from another seed. In rev-vdW-DF2 that found a state over 0.1 eV lower (3% of a mean formation energy) in 6 of them, by at most 0.8 eV. The larger ones among them had had about 50 to 65 starts on PET-MAD, where later ones have 112."], "first_starts_that_became_something_else_on_PET-MAD": {"W(C2H4)Br* + 3 Br*": 45, "W(C2H4)Br3* + Br*": 21, "W(C2H4)Br2* + 2 Br*": 11, "W(C2H4)* + 4 Br*": 3, "others": 5}, "outcome": "No minimum was found in which it stays whole. In rev-vdW-DF2 the lowest of its starts relaxed to W(C2H4)Br* + 3 Br*.", "doubts": ["Some of these results are doubtful; see the notes after them."], "notes_on_the_results": {"doubts": ["It has a pose in rev-vdW-DF2 that counts as broken, though its W–Br distance is only 3.43 Å, so whether it stays whole depends on where a bond is taken to end."]}, "run_times": ["a search for a fragment's poses with the learned potential PET-MAD (75 atoms): 561 s on 16 vCPUs (Intel Xeon).", "relaxations with a learned potential, and not DFT (75 atoms): 34 s on one shared H100.", "rev-vdW-DF2 relaxation of a slab, 4 runs (64 to 75 atoms): 78 to 2,673 s each on 16 vCPUs (AMD EPYC, Intel Xeon).", "rev-vdW-DF2 single point on a slab, with a search for lower electronic states, 2 runs (64 atoms): 122 to 322 s each on 16 vCPUs (AMD EPYC, Intel Xeon).", "r²SCAN+rVV10 single point on a slab, with a search for lower electronic states (64 atoms): 151 s on 16 vCPUs (AMD EPYC).", "optB88-vdW single point on a slab, with a search for lower electronic states (64 atoms): 45 s on 16 vCPUs (AMD EPYC).", "RPBE single point on a slab, with a search for lower electronic states (64 atoms): 29 s on 16 vCPUs (AMD EPYC)."]}